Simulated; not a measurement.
{"film": "amorphous In–Sn oxide (In:Sn = 9:1)", "defect": "a proton", "series": "Protons in whole cells of amorphous oxides, from film to film", "method": "Plane-wave PAW DFT in our DFT code, at the one k-point (¼, ¼, ¼) and at the film's own fixed lattice. r²SCAN found the structures, with the middle of a smooth cutoff at 330 eV in the searches and then at 540 eV. HSE06, DD-PBE0 and HISS are single points at those structures, at 510 eV. DD-PBE0 has 1/ε∞ = 0.242 of exact exchange, by the film's calculated ε∞, and HISS is a double range-separated hybrid. An even number of electrons was relaxed without spin, and then tested for a lower magnetic state in r²SCAN, but not in the hybrids. \"HSE06, relaxed\" has each structure converged again in HSE06. The search alone was at the k-point (½, ½, ½). A site is named by the metals about its O in the perfect film. The proton was relaxed from three starts on every O, and from more on the lower ones, with no anneal of the film. The hydride was relaxed in holes throughout the cell, and again about the lowest. A minimum or a hop wasn't kept if its atoms that move over 0.5 Å are 20 or more, and form a chain across the cell, and so join their own images. A glass can relax for good when it's disturbed. So at low or limiting minima the defect was undone and the film relaxed, and any gain of over 0.05 eV was added back there, and at each minimum that is nearer to that film than to the first. That test can miss a gain, so a low site may still owe some of its depth to one. It can also find a gain that a form hadn't taken, which puts that form too high. H⁻ was also searched at a few single sites of the same cell, at (¼, ¼, ¼) and with its hops. The lowest of those forms count too where, after tests for a chain and for a gain, they lie clearly under the others in r²SCAN or in a hybrid's single point. At −1, H was also searched throughout the cell as a hydroxyl beside two electrons that metals trap, mostly by drawing two metals together as the O between them made way, or by making room for a lone pair on any Sn, Sb or Ge. That search was at (¼, ¼, ¼), and passed over any form whose undoing left the glass itself lower. Each such form has its own correction for images. It had no hops, so how fast it arises is unknown. Hops between those minima were then tried in rounds, the likeliest to carry the flow first, by nudged elastic bands or from guessed saddles, and each saddle was converged and relaxed down both sides. It gets the lesser of their gains, and lies no lower than either. A converged elastic band also joins its own ends, at its top, and a low one that failed to was run longer, with twice the images. A band can step over a narrow saddle or a gain, or pass through a minimum or a hop that spans the cell, and so may join its ends too low. The search paired only minima whose O lie within 3.5 Å in the perfect film, and tried at most two hops between two O. But the film can shift two O together, so a last stage also allowed pairs whose O lie further apart, and any hop that was guessed to be low. It tried those that were likely to lower the way across, in up to six rounds. The long-range barrier is the top of the lowest way that was found from a site to its own periodic image, over the cell's lowest site, without the zero-point energy. The diffusivity D is that of one defect in equilibrium on the whole periodic network, as the mean of three axes. The search aims at the lowest way in any direction, so D is often that of one channel, which repeats from cell to cell. Rates are from harmonic transition-state theory with quantum modes and no thermal expansion, times Skodje and Truhlar's tunnelling factor for a parabolic barrier. A prefactor is one saddle's rate divided by exp(−barrier/kT), so it includes the zero-point energy, which the barrier leaves out. Every method's rate has r²SCAN's prefactor, in which any other mode within 15 cm⁻¹ of zero counts as 15. The modes are the whole cell's, at the search's settings. A site's share of the time includes its vibrations' free energy, and a rate from the lowest site counts only for that site's share. Only the sites and saddles that matter most were converged at 540 eV, and have their own hybrids and modes. The rest keep the search's energies, moved as those moved on average, though a hybrid can reorder them by a few tenths of an eV. A step's free energy is never taken as lower than that of either end. Where unconverged minima more than halved D in that way, the weightiest were converged too. A missed hop would make D too low, and a missed deeper site too high. A real film also has rarer and deeper sites than one cell, and other defects that trap, so fewer defects should move more slowly there. A formation energy has the Fermi level at the same method's conduction edge, with the atoms at rest, counts O from ½O₂ and H from ½H₂, and has Kumagai and Oba's correction for a charge's images, as the mean over the cell's converged structures at that charge. The level is the Fermi level at which the lowest forms that were found at the two charges tie, wherever they lie in the cell. It's counted from that edge, so one in the gap is negative. D at the edge is for the Fermi level at the conduction edge, if the proton freely becomes the cell's lowest hydride or, where that was searched, its lowest hydroxyl beside two trapped electrons, which are assumed not to move. It counts H's own three modes in each. A hydride can in fact hop, which may raise it by several decades where the (+1/−1) level is in the gap, while a lower form at −1 would lower it. A metal counts as bonded to O and to H within 2.65 and 2.45 Å for In and 2.6 and 2.35 Å for Sn. A bond to O is broken or made if it passes that by 0.15 Å on both sides. Each quantity is over those cells that have it.", "film's_making": "The film is modelled by 6 cubic and periodic cells of 153 atoms, with no surface and no hydrogen of their own. They're fully oxidised (In at +3, Sn at +4), so no cation dopes them, and they have no carriers. A learned potential cooled each from a melt, at 30 K/ps from 1,900 to 700 K, at no pressure. Its cations began mixed at random, and cells so small can't show whether they would separate. 6 more of this film's cells were dropped for beginning to crystallise. r²SCAN relaxed the cells to zero pressure, though a cube keeps a shear stress, mostly of 1 to 2 GPa, and aged them: it put a vacancy (neutral, and +2) or a proton at each O, or a hydride beside each metal atom, relaxed, undid that and relaxed again, and kept forms that were over 0.04 eV lower with no O–O or metal–metal bond. A wider search can still find lower ones. A sputtered or ALD film isn't made so, and its structure may differ.", "known_errors": {"sites": "The following tests are of the same methods in amorphous In–Ga–Zn oxides, and not in this film. In six cells of different compositions, r²SCAN's search for the proton went on with more starts at every O and about 70% more hops, which lowered the lowest site in one, by 0.06 eV. An anneal by a learned potential, of 32 ps at up to 900 K, then led to a deeper site in two, by 0.12 and 0.18 eV (9 and 15% of the long-range barrier), or in all six, by up to 0.5, if changes that span the cell count. None of those cells was of lowered density. Some of a site's depth in a hybrid may be a gain of the film's that r²SCAN lacks. The remaining tests were of defects at single sites in such films. Forms in five compositions were relaxed again in cells eight times as large, in r²SCAN at the lower cutoff and with no new search. Some bare vacancies then gave their electrons to the band, and fell by 0.4 to 1.5 eV (30% of r²SCAN's gap or more), so the small cell can hold forms that a film wouldn't. They were all three neutral ones whose filled level lay within 0.3 eV of the conduction edge, three of 13 from there to 0.7, and seven of nine at +1 within 0.6, but none of 13 deeper forms. With electrons kept at the defect, 39 levels moved by 0.05 eV (root mean square; 4% of that gap), and 81 formation energies by 0.06, but 20 others, in which more than five atoms move over 0.5 Å, by 0.18 (15%). At the same structures, 16 r²SCAN levels differed in VASP by 0.04 eV, and 40 formation energies by 0.07 (root mean squares; 3 and 5% of the gap). From each method's conduction edge, 29 levels lay on average 0.57 eV higher in r²SCAN than in the RPA with G₀W₀'s edge, and 0.40 higher in HSE06 (19 and 14% of G₀W₀'s gap). DD-PBE0's and HISS's differed from the RPA's by 2 and 5% of it (root mean squares), though their gaps are 17% wider. Those tests were made before the hydroxyl was searched at −1. With about twice the starts its energy stayed within 0.05 eV at 17 of 24 sites, fell at six, by up to 0.3 eV (about 25% of r²SCAN's gap), and rose at one, by 0.4. A site then also starts from the whole cell's other minima, which lowered about one in eight, by a median of 0.3 eV and up to 1.2. Others may be missed by as much. In cells eight times as large, 20 forms with two electrons trapped beside one H were relaxed again too. Five of the nine whose filled level lay over r²SCAN's conduction edge or within 0.3 eV of it gave them to the band, but none of 11 deeper ones. With their electrons kept, their levels moved by 0.05 eV (root mean square; 3% of r²SCAN's gap). With the hydroxyl, 13 r²SCAN levels differed in VASP by 0.02 eV (2% of the gap), and 11 lay on average 0.57 eV over the RPA's, HSE06's 0.36 over, DD-PBE0's 0.04 under and HISS's 0.06 over (19, 12, 1 and 2% of G₀W₀'s gap). The correction for images puts its whole charge at the H, which by a model of two point charges lowers its level by about 0.02 eV.", "diffusion": "The following tests are of the same methods in amorphous In–Ga–Zn oxides, and not in this film. In six cells of different compositions, r²SCAN's search went on with more starts at every O and about 70% more hops, but within its limits on which minima it pairs. That moved the barrier by at most 0.04 eV (3%), and D at 300 °C by at most 0.4 of a decade. An anneal by a learned potential, of 32 ps at up to 900 K, then led to a deeper site in two, by 0.12 and 0.18 eV (9 and 15% of the barrier, and about a decade in D), or in all six, by up to 0.5, if changes that span the cell count. In 14 cells the lowest site and the two weightiest saddles were converged again in a cell eight times as large, in r²SCAN at the lower cutoff and with no new search. The heights of 27 saddles moved by 0.12 eV (root mean square; 9% of the mean barrier), and by up to 0.3, while 1 didn't converge. None of those cells was of lowered density. Some of a site's depth in a hybrid may be a gain of the film's that r²SCAN lacks. The remaining tests were of single hops in such films. At the full cutoff and with opposite finite differences, 12 hops' r²SCAN prefactors moved by 0.08 of a decade (root mean square; 20%), but the harmonic approximation itself wasn't tested. At the same structures, 31 r²SCAN barriers differed in VASP by 0.05 eV (root mean square; 6%). Against the RPA at the same structures, 36 barriers of defects with H were on average 12% lower in r²SCAN, and 7 to 8% in HSE06 and DD-PBE0, while HISS's scattered by 12%. For 24 of bare vacancies, the root mean square difference was 5% in HSE06 and DD-PBE0, 10% in r²SCAN and 14% in HISS."}, "lab_check": {"sites": "Nothing that this method gives for defects in this film has been checked against measurements. Against six measured amorphous oxides with Sn or Mg, HSE06's gaps were on average 31% too narrow, and HISS's and DD-PBE0's 12 and 15% off (root mean squares). What follows is of the same method in oxides of In, Ga and Zn alone. We found no measured thermodynamic level or formation energy of this defect in an amorphous film, so those and their trends with composition are unchecked. r²SCAN and HSE06 make H a shallow donor in crystalline ZnO, In₂O₃ and β-Ga₂O₃, as H or muonium is observed to be, while DD-PBE0 and HISS put its (+1/−1) level 0.3 eV under β-Ga₂O₃'s conduction edge. In dense amorphous InGaZnO₄ each method makes the lowest H⁺ stabler than the lowest H⁻ up to the conduction edge, in all eight cells, and in HSE06 no neutral atom was stable at any of 58 sites, as measured carriers and muons imply. A hydroxyl beside two trapped electrons, which was searched after that check, is stabler than the cell's lowest H⁺ at the edge in one of them in DD-PBE0 and HISS, and in none in r²SCAN or HSE06. With no bar set, H⁻'s filled level there (at the 50 or so sites where it stood out from the valence band) was on average 27% shallower in HSE06 than a measured state that grows with H but may be OH's, and 3 to 6% deeper in HISS and DD-PBE0. Five of hydrogen's harmonic wavenumbers in crystalline ZnO and In₂O₃ were 5.3% from measured ones in r²SCAN (root mean square, with the stretches' anharmonicity taken out), which just misses our bar of 5%. HSE06's gap of amorphous InGaZnO₄ is 21% under measured ones, and DD-PBE0's and HISS's are 8 to 9% over.", "diffusion": "Nothing that this method gives for defects in this film has been checked against measurements. Against six measured amorphous oxides with Sn or Mg, HSE06's gaps were on average 31% too narrow, and HISS's and DD-PBE0's 12 and 15% off (root mean squares). What follows is of the same method in oxides of In, Ga and Zn alone. For H⁺ in crystalline In₂O₃, HSE06's diffusivity at 450 °C was 6 times the measured one, within our bar of 30 times, but its activation energy was 44% (0.21 eV) too high, which misses our bar of 25%. In amorphous InGaZnO₄, HSE06's diffusivity (a geometric mean of eight cells) was off from four measured ones by a factor of 12 (from the logarithms' root mean square), within the bar of 30, being about 12 times too low at 100 °C and 19 times too high at 400. Its activation energy was 54% (0.44 eV) over the slope through those four, which misses the bar of 25%, and the other methods' were 46 to 68% over. The search was widened after the first comparison, in which HSE06 had a factor of 14 and 61%. The four are from one study, by way of a later paper's figure, of films rich in H whose ratio we took to be 1:1:1, and don't lie on one line: deuterium's slope up to 200 °C is 0.89 eV, and H's from 300 °C is 1.29. In crystalline ZnO, where we set no bar as measured slopes disagree, HSE06's diffusivity at 300 °C was about 85 times two measured ones, which traps may lower. Models of films' anneals and transistors' drift that were built on like calculations have missed their tests against measurements."}, "density_g/cm³": 6.94, "cells": 6, "the level (+1/−1) between a cell's lowest forms, with H⁻ alone at −1, from the conduction edge, in eV": {"cells": 6, "mean": {"r²SCAN": 1.57, "HSE06": 1.47, "DD-PBE0": 1.2, "HISS": 1.07, "HSE06, relaxed": 1.42}, "standard_deviation": {"r²SCAN": 0.11, "HSE06": 0.13, "DD-PBE0": 0.13, "HISS": 0.21, "HSE06, relaxed": 0.12}, "least": {"r²SCAN": 1.44, "HSE06": 1.33, "DD-PBE0": 1.06, "HISS": 0.77, "HSE06, relaxed": 1.29}, "most": {"r²SCAN": 1.69, "HSE06": 1.65, "DD-PBE0": 1.37, "HISS": 1.34, "HSE06, relaxed": 1.58}}, "the level (+1/−1) between a cell's lowest forms, with the lower of H⁻ and a hydroxyl beside two trapped electrons, from the conduction edge, in eV": {"cells": 6, "mean": {"r²SCAN": 1.29, "HSE06": 1.16, "DD-PBE0": 0.88, "HISS": 0.85, "HSE06, relaxed": 1.11}, "standard_deviation": {"r²SCAN": 0.05, "HSE06": 0.06, "DD-PBE0": 0.06, "HISS": 0.08, "HSE06, relaxed": 0.06}, "least": {"r²SCAN": 1.22, "HSE06": 1.09, "DD-PBE0": 0.81, "HISS": 0.77, "HSE06, relaxed": 1.04}, "most": {"r²SCAN": 1.37, "HSE06": 1.24, "DD-PBE0": 0.96, "HISS": 0.96, "HSE06, relaxed": 1.19}, "note": "In 3 of those cells it rests on a trap that is shallow in r²SCAN, and half or more of such forms ionised in a larger cell of an In–Ga–Zn oxide."}, "a cell's lowest formation energy at charge +1, with the Fermi level at the conduction edge, in eV": {"cells": 6, "mean": {"r²SCAN": -1.71, "HSE06": -1.61, "DD-PBE0": -1.34, "HISS": -1.31, "HSE06, relaxed": -1.57}, "standard_deviation": {"r²SCAN": 0.16, "HSE06": 0.2, "DD-PBE0": 0.19, "HISS": 0.24, "HSE06, relaxed": 0.19}, "least": {"r²SCAN": -1.98, "HSE06": -1.89, "DD-PBE0": -1.61, "HISS": -1.64, "HSE06, relaxed": -1.84}, "most": {"r²SCAN": -1.55, "HSE06": -1.4, "DD-PBE0": -1.13, "HISS": -1.09, "HSE06, relaxed": -1.37}}, "a cell's lowest formation energy at charge −1 as H⁻, with the Fermi level at the conduction edge, in eV": {"cells": 6, "mean": {"r²SCAN": 1.44, "HSE06": 1.34, "DD-PBE0": 1.06, "HISS": 0.83, "HSE06, relaxed": 1.28}, "standard_deviation": {"r²SCAN": 0.18, "HSE06": 0.18, "DD-PBE0": 0.18, "HISS": 0.32, "HSE06, relaxed": 0.18}, "least": {"r²SCAN": 1.3, "HSE06": 1.13, "DD-PBE0": 0.87, "HISS": 0.27, "HSE06, relaxed": 1.08}, "most": {"r²SCAN": 1.75, "HSE06": 1.61, "DD-PBE0": 1.34, "HISS": 1.16, "HSE06, relaxed": 1.57}}, "the long-range barrier at charge +1, in eV": {"cells": 6, "mean": {"r²SCAN": 1.25, "HSE06": 1.24, "DD-PBE0": 1.24, "HISS": 1.33, "HSE06, relaxed": 1.25}, "standard_deviation": {"r²SCAN": 0.12, "HSE06": 0.18, "DD-PBE0": 0.17, "HISS": 0.25, "HSE06, relaxed": 0.17}, "least": {"r²SCAN": 1.08, "HSE06": 1.07, "DD-PBE0": 1.08, "HISS": 1.09, "HSE06, relaxed": 1.08}, "most": {"r²SCAN": 1.41, "HSE06": 1.47, "DD-PBE0": 1.47, "HISS": 1.66, "HSE06, relaxed": 1.48}}, "D's activation energy from 100 to 400 °C, in eV": {"cells": 6, "mean": {"r²SCAN": 1.17, "HSE06": 1.16, "DD-PBE0": 1.16, "HISS": 1.26, "HSE06, relaxed": 1.17}, "standard_deviation": {"r²SCAN": 0.1, "HSE06": 0.18, "DD-PBE0": 0.17, "HISS": 0.25, "HSE06, relaxed": 0.18}, "least": {"r²SCAN": 1.05, "HSE06": 0.94, "DD-PBE0": 0.96, "HISS": 0.99, "HSE06, relaxed": 0.97}, "most": {"r²SCAN": 1.32, "HSE06": 1.42, "DD-PBE0": 1.41, "HISS": 1.59, "HSE06, relaxed": 1.42}}, "the formation energy at charge +1 at the top of the lowest way of hops across a cell, with the Fermi level at the conduction edge, in eV": {"cells": 6, "mean": {"r²SCAN": -0.46, "HSE06": -0.37, "DD-PBE0": -0.09, "HISS": 0.02, "HSE06, relaxed": -0.32}, "standard_deviation": {"r²SCAN": 0.13, "HSE06": 0.12, "DD-PBE0": 0.12, "HISS": 0.12, "HSE06, relaxed": 0.11}, "least": {"r²SCAN": -0.64, "HSE06": -0.56, "DD-PBE0": -0.28, "HISS": -0.16, "HSE06, relaxed": -0.5}, "most": {"r²SCAN": -0.31, "HSE06": -0.24, "DD-PBE0": 0.04, "HISS": 0.19, "HSE06, relaxed": -0.19}}, "log10 of D, in cm²/s, at 100 °C": {"cells": 6, "mean": {"r²SCAN": -17.8, "HSE06": -17.3, "DD-PBE0": -17.3, "HISS": -18.2, "HSE06, relaxed": -17.3}, "standard_deviation": {"r²SCAN": 1.1, "HSE06": 1.7, "DD-PBE0": 1.6, "HISS": 2.6, "HSE06, relaxed": 1.7}}, "log10 of D, in cm²/s, at 200 °C": {"cells": 6, "mean": {"r²SCAN": -14.5, "HSE06": -14.0, "DD-PBE0": -14.0, "HISS": -14.6, "HSE06, relaxed": -13.9}, "standard_deviation": {"r²SCAN": 0.8, "HSE06": 1.2, "DD-PBE0": 1.2, "HISS": 1.9, "HSE06, relaxed": 1.2}}, "log10 of D, in cm²/s, at 300 °C": {"cells": 6, "mean": {"r²SCAN": -12.3, "HSE06": -11.8, "DD-PBE0": -11.8, "HISS": -12.2, "HSE06, relaxed": -11.7}, "standard_deviation": {"r²SCAN": 0.7, "HSE06": 0.9, "DD-PBE0": 0.9, "HISS": 1.5, "HSE06, relaxed": 0.9}}, "log10 of D, in cm²/s, at 400 °C": {"cells": 6, "mean": {"r²SCAN": -10.8, "HSE06": -10.3, "DD-PBE0": -10.3, "HISS": -10.6, "HSE06, relaxed": -10.2}, "standard_deviation": {"r²SCAN": 0.7, "HSE06": 0.7, "DD-PBE0": 0.7, "HISS": 1.1, "HSE06, relaxed": 0.7}}, "log10 of D at the edge, in cm²/s, at 100 °C": {"cells": 6, "mean": {"r²SCAN": -17.8, "HSE06": -17.3, "DD-PBE0": -17.3, "HISS": -18.2, "HSE06, relaxed": -17.3}, "standard_deviation": {"r²SCAN": 1.1, "HSE06": 1.7, "DD-PBE0": 1.6, "HISS": 2.6, "HSE06, relaxed": 1.7}}, "log10 of D at the edge, in cm²/s, at 200 °C": {"cells": 6, "mean": {"r²SCAN": -14.5, "HSE06": -14.0, "DD-PBE0": -14.0, "HISS": -14.6, "HSE06, relaxed": -13.9}, "standard_deviation": {"r²SCAN": 0.8, "HSE06": 1.2, "DD-PBE0": 1.2, "HISS": 1.9, "HSE06, relaxed": 1.2}}, "log10 of D at the edge, in cm²/s, at 300 °C": {"cells": 6, "mean": {"r²SCAN": -12.3, "HSE06": -11.8, "DD-PBE0": -11.8, "HISS": -12.2, "HSE06, relaxed": -11.7}, "standard_deviation": {"r²SCAN": 0.7, "HSE06": 0.9, "DD-PBE0": 0.9, "HISS": 1.5, "HSE06, relaxed": 0.9}}, "log10 of D at the edge, in cm²/s, at 400 °C": {"cells": 6, "mean": {"r²SCAN": -10.8, "HSE06": -10.3, "DD-PBE0": -10.3, "HISS": -10.6, "HSE06, relaxed": -10.2}, "standard_deviation": {"r²SCAN": 0.7, "HSE06": 0.7, "DD-PBE0": 0.7, "HISS": 1.1, "HSE06, relaxed": 0.7}}, "r²SCAN's_energy_at_charge_+1,_over_its_cell's_mean,_by_the_metals_about_the_O_eV": {"In3": "-0.31, with a standard deviation of 0.31 over the 105 of 108 such O that have a value", "In2Sn": "-0.10, with a standard deviation of 0.31 over the 69 of 70 such O that have a value", "In4": "0.05, with a standard deviation of 0.34 over the 246 of 250 such O that have a value", "InSn2": "0.17, with a standard deviation of 0.29 over the 9 of 9 such O that have a value", "In3Sn": "0.23, with a standard deviation of 0.35 over the 107 of 114 such O that have a value"}}